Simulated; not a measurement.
{"guest": "Ti", "face": "Cu(100)", "about": "Ti in place of Cu, from the face inwards. That bears on whether it gathers at the face of a growing film of Cu, or is buried in it.", "method": "Plane-wave PAW DFT in VASP 6.6.1, with its usual datasets at 450 eV. rev-vdW-DF2 made the structures, from the proposals of the learned potential PET-MAD. RPBE, BEEF-vdW and r²SCAN+rVV10 are single points on those, with all lengths scaled to each one's own lattice. The face is an ideal one, in a small cell with no other defect, and energies are electronic unless they say otherwise. The slab is Cu63, 10.8 Å thick with its lowest 18 atoms held, in a cell of 0.59 nm² by 24.3 Å. Its k-mesh is 3×3 for structures and 7×7 for energies, which are extrapolated from a Gaussian smearing of 0.2 eV, and have a dipole correction. The slab's runs have no spin, and each state was tested for a magnet from one start in rev-vdW-DF2. Against rev-vdW-DF2's, lengths are +2.0% in RPBE, +1.6% in BEEF-vdW, -1.0% in r²SCAN+rVV10. The guest is counted from solid Ti, and the atom that it replaces from solid Cu.", "search": "One Cu atom was replaced in each of 4 of its planes. At each site, PET-MAD relaxed 32 starts up to 1.5 Å off the site, and DFT the lowest one or two that stayed within 2.4 Å of it and left the other atoms on theirs. Any structure in which whole planes of the film had slid was set aside, even if lower, since these values are for the unfaulted film. The guest may be lower between the atoms, on top of the face, or where a neighbour has filled the site, none of which is sought here, and nor is any barrier.", "known_errors": ["Our check against measurements, mostly quoted ones, had only lone atoms in pure metals, with no halogen and only two on a lattice site. It added the interstitials' zero-point energies. For the deepest H's energy against the enthalpy of solution in the bulk, in 14 cases (H), rev-vdW-DF2 was off by a mean 0.11 eV (24% of their mean size), and by 21% in the changes between them, which met our mark. The first figure is 42% in RPBE, 52% in BEEF-vdW and 23% in r²SCAN+rVV10. For the face's state against the deepest, beside the enthalpy of segregation, in 15 cases (C, S, Si and H), rev-vdW-DF2 was off by a mean 0.29 eV (23% of their mean size), and by 56% in the changes between them, which missed our mark. The first figure is 25% in RPBE, 25% in BEEF-vdW and 30% in r²SCAN+rVV10. Those on a lattice site were off by 0.70 eV (50%) and 0.75 eV (79%), against measurements that we had marked beforehand as weak.", "In random samples, the differences between a case's states and tops moved by a mean 0.01 eV (1% of their mean size) and at most 0.10 eV, in 174 cases, with two more k-points each way in rev-vdW-DF2. Lone atoms' formation energies then moved by a mean 0.01 eV (1% of their mean size) and at most 0.14 eV, in 171 cases. The Bader charges' grid wasn't tested.", "Our DFT code, a second code with its own datasets, differed on the energies between states and tops by a mean 0.02 eV (1% of their mean size) and at most 0.14 eV, in 122 cases, and in r²SCAN+rVV10 by a mean 0.02 eV (1% of their mean size) and at most 0.15 eV, in 122 cases. It didn't repeat the formation energies.", "On lattice sites, a larger slab moved those differences in rev-vdW-DF2 by a mean 0.11 eV (13% of their mean size) and at most 0.53 eV, in 18 cases, and the formation energies by a mean 0.09 eV (5% of their mean size) and at most 0.59 eV, in 20 cases.", "Between the atoms, a larger slab moved those differences in rev-vdW-DF2 by a mean 0.08 eV (4% of their mean size) and at most 0.37 eV, in 9 cases, and the formation energies by a mean 0.05 eV (4% of their mean size) and at most 0.20 eV, in 9 cases.", "With three times the starts, on the same potential, 1 of 119 states and 1 of 15 tops were new or over 0.05 eV lower."], "sites": [{"site_under_the_outermost_atoms_Å": 0.0, "the_guest_lies": "in the site", "formation_energy_eV": {"rev-vdW-DF2": 0.58, "RPBE": 0.71, "BEEF-vdW": 0.77, "r²SCAN+rVV10": 0.6, "range": "0.19 eV, 29% of their mean size", "signs": "agree"}, "energy_over_that_at_5.4_Å_eV": {"rev-vdW-DF2": 0.51, "RPBE": 0.59, "BEEF-vdW": 0.61, "r²SCAN+rVV10": 0.43, "range": "0.18 eV, 34% of their mean size", "signs": "agree"}, "in_rev-vdW-DF2": {"move_off_the_site_Å": 0.18, "height_over_the_clean_face's_outermost_atoms_Å": 0.18, "nearest_neighbours_Å": {"Cu": [2.59, 2.59, 2.59, 2.59, 2.63, 2.63, 2.63, 2.63]}, "bader_charge_e": 1.14, "largest_move_of_a_film_atom_Å": 0.05, "it_and_its_neighbours_Å": "Ti 0.00 0.00 0.18; Cu 0.01 -2.58 0.02; Cu -2.58 0.01 0.02; Cu 2.58 0.01 0.02; Cu 0.01 2.58 0.02; Cu -1.27 -1.27 -1.74; Cu 1.28 -1.27 -1.74; Cu -1.27 1.28 -1.74; Cu 1.28 1.28 -1.74"}}, {"site_under_the_outermost_atoms_Å": 1.8, "the_guest_lies": "in the site", "formation_energy_eV": {"rev-vdW-DF2": -0.02, "RPBE": 0.03, "BEEF-vdW": 0.09, "r²SCAN+rVV10": 0.07, "range": "0.11 eV, of values near zero", "signs": "too near zero to tell"}, "energy_over_that_at_5.4_Å_eV": {"rev-vdW-DF2": -0.09, "RPBE": -0.09, "BEEF-vdW": -0.07, "r²SCAN+rVV10": -0.1, "range": "0.03 eV, of values near zero", "signs": "agree"}, "in_rev-vdW-DF2": {"move_off_the_site_Å": 0.09, "height_over_the_clean_face's_outermost_atoms_Å": -1.67, "nearest_neighbours_Å": {"Cu": [2.55, 2.55, 2.55, 2.55, 2.56, 2.56, 2.56, 2.56, 2.62, 2.62, 2.62, 2.62]}, "bader_charge_e": 1.23, "largest_move_of_a_film_atom_Å": 0.12, "it_and_its_neighbours_Å": "Ti 0.00 0.00 -1.67; Cu 1.29 1.29 0.11; Cu -1.29 -1.29 0.11; Cu -1.29 1.29 0.11; Cu 1.29 -1.29 0.11; Cu 0.00 2.56 -1.71; Cu 2.56 0.00 -1.71; Cu -2.56 0.00 -1.71; Cu 0.00 -2.56 -1.71; Cu 1.29 1.29 -3.54; Cu -1.29 1.29 -3.54; Cu 1.29 -1.29 -3.54; Cu -1.29 -1.29 -3.54"}}, {"site_under_the_outermost_atoms_Å": 3.6, "the_guest_lies": "in the site", "formation_energy_eV": {"rev-vdW-DF2": 0.15, "RPBE": 0.19, "BEEF-vdW": 0.23, "r²SCAN+rVV10": 0.26, "range": "0.11 eV, 53% of their mean size", "signs": "agree"}, "energy_over_that_at_5.4_Å_eV": {"rev-vdW-DF2": 0.08, "RPBE": 0.07, "BEEF-vdW": 0.07, "r²SCAN+rVV10": 0.09, "range": "0.02 eV, of values near zero", "signs": "agree"}, "in_rev-vdW-DF2": {"move_off_the_site_Å": 0.02, "height_over_the_clean_face's_outermost_atoms_Å": -3.53, "nearest_neighbours_Å": {"Cu": [2.57, 2.57, 2.57, 2.57, 2.58, 2.58, 2.58, 2.58, 2.62, 2.62, 2.62, 2.62]}, "bader_charge_e": 1.23, "largest_move_of_a_film_atom_Å": 0.11, "it_and_its_neighbours_Å": "Ti 0.00 0.00 -3.53; Cu -2.57 0.00 -3.50; Cu 0.00 -2.57 -3.50; Cu 0.00 2.57 -3.50; Cu 2.57 0.00 -3.50; Cu 1.30 1.30 -5.35; Cu -1.30 1.30 -5.35; Cu 1.30 -1.30 -5.35; Cu -1.30 -1.30 -5.35; Cu 1.29 1.29 -1.65; Cu 1.29 -1.29 -1.65; Cu -1.29 1.29 -1.65; Cu -1.29 -1.29 -1.65"}}, {"site_under_the_outermost_atoms_Å": 5.4, "the_guest_lies": "in the site", "formation_energy_eV": {"rev-vdW-DF2": 0.07, "RPBE": 0.12, "BEEF-vdW": 0.16, "r²SCAN+rVV10": 0.17, "range": "0.10 eV, 77% of their mean size", "signs": "agree"}, "in_rev-vdW-DF2": {"move_off_the_site_Å": 0.05, "height_over_the_clean_face's_outermost_atoms_Å": -5.31, "nearest_neighbours_Å": {"Cu": [2.57, 2.57, 2.57, 2.57, 2.59, 2.59, 2.59, 2.59, 2.6, 2.6, 2.6, 2.6]}, "bader_charge_e": 1.22, "largest_move_of_a_film_atom_Å": 0.14, "it_and_its_neighbours_Å": "Ti 0.00 0.00 -5.31; Cu 2.57 0.00 -5.32; Cu 0.00 2.57 -5.32; Cu 0.00 -2.57 -5.32; Cu -2.57 0.00 -5.32; Cu 1.29 1.30 -3.47; Cu 1.30 -1.30 -3.47; Cu -1.30 1.30 -3.47; Cu -1.30 -1.30 -3.47; Cu 1.29 1.29 -7.16; Cu -1.29 1.29 -7.16; Cu 1.29 -1.29 -7.16; Cu -1.29 -1.29 -7.16"}}], "doubts": ["Some of these results are doubtful; see the notes after them."], "notes_on_the_results": {"doubts": ["The state at 0.0 Å is 0.03 eV lower with spin in rev-vdW-DF2, with a moment of 1.4 μB. Every method's energy includes that gain, and the structure wasn't relaxed with it."]}, "run_times": ["rev-vdW-DF2 single points on a crystal at several volumes in VASP, 2 runs (1 to 2 atoms): 406 to 539 s each on 16 vCPUs (AMD EPYC).", "RPBE single points on a crystal at several volumes in VASP, 2 runs (1 to 2 atoms): 24 to 63 s each on 16 vCPUs (AMD EPYC).", "BEEF-vdW single points on a crystal at several volumes in VASP, 2 runs (1 to 2 atoms): 333 to 542 s each on 16 vCPUs (AMD EPYC).", "r²SCAN+rVV10 single points on a crystal at several volumes in VASP, 2 runs (1 to 2 atoms): 81 to 160 s each on 16 vCPUs (AMD EPYC).", "a search with the learned potential PET-MAD, 5 runs (63 atoms): 51 to 89 s each on 16 vCPUs (AMD EPYC, Intel Xeon).", "rev-vdW-DF2 relaxation of a slab in VASP, with the learned potential PET-MAD choosing the steps, 6 runs (63 atoms): 445 to 1,149 s each on 16 vCPUs (AMD EPYC, Intel Xeon).", "rev-vdW-DF2 single point on a slab in VASP, with Bader's charges by critic2, 5 runs (63 atoms): 1,488 to 2,044 s each on 16 vCPUs (AMD EPYC, Intel Xeon).", "RPBE, BEEF-vdW and r²SCAN+rVV10 single points on a slab in VASP, 5 runs (63 atoms): 5,183 to 11,050 s each on 16 vCPUs (AMD EPYC).", "rev-vdW-DF2 test for spin in VASP, 5 runs (63 atoms): 1,401 to 3,130 s each on 16 vCPUs (AMD EPYC, Intel Xeon)."]}